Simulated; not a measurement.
{"formula": "ZrNbTc2", "space_group": "P4/mmm", "property": "electric field gradients and quadrupole couplings", "method": {"name": "r²SCAN", "program": "dft", "known_error": "In our tests on 74 crystals, 83 quadrupole couplings of various elements lay typically 10% from the measured ones, and within 25% four times in five, though small ones can be far off."}, "caution": "Some of these results are doubtful; see the notes after them.", "values": {"sites": null}, "structure": {"cell": {"a": 3.217, "c": 6.483}, "sites": [["Zr", "1a", 0, 0, 0], ["Nb", "1b", 0, 0, 0.5], ["Tc", "2h", 0.5, 0.5, 0.261]], "relaxed_in": "r²SCAN", "starting_structure": "a calculated one from the Open Quantum Materials Database"}, "ground_state": {"method": "r²SCAN", "program": "dft", "energy_above_hull_meV_per_atom": 0, "magnetic_order": "none"}, "notes_on_the_results": {"notes": ["The gradients are for atoms at rest. Vzz is the tensor's principal value of largest size, in 10²¹ V/m², and η its asymmetry. C_Q is the size of eQVzz/h, for ⁹³Nb, which has spin 9/2 and Q = −320 mb (Stone, IAEA, INDC(NDS)-0833, 2021). None is given as a value, since a gradient at Nb didn't settle.", "The gradient at Nb didn't settle, since its Vzz of about −0.08 changes by 0.05 on a coarser mesh of k-points.", "Vzz at other sites: Zr −0.45, Tc +0.39.", "At another element's site that isn't called unsure, a coarser mesh of k-points may change the gradient by up to a quarter, or by 0.04 × 10²¹ V/m² where it is small."]}, "run_times": {"this_property": ["r²SCAN single point with electric field gradients (4 atoms, 15,000 k-points): 18 s on 16 vCPUs (Intel Xeon).", "r²SCAN single point with electric field gradients (4 atoms, 5,776 k-points): 13 s on 4 vCPUs (AMD EPYC).", "Together these used 5.7 vCPU-minutes."]}}